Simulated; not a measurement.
{"formula": "WNi3", "space_group": "Pmmn", "property": "relaxed structure and formation energy", "method": {"name": "r²SCAN", "program": "dft", "known_error": "On alloys and other crystals with few anions or none in our tests, it missed measured formation enthalpies by 0.05 eV per atom and volumes by 1.5% on average. Its competing phases and elements may have used one too. Put on one zero, their energies agreed within 0.13 meV per atom in nine of ten, but about one magnetic run in fifty ended in another state."}, "notes": ["A learned potential took the relaxation's first steps, and DFT finished it. No distortion of lower symmetry was looked for, except any that an order of spins or orbitals brings, so the crystal may be unstable against one.", "The values with spin–orbit coupling rest on a further run, with no atom moved. All the others leave it out.", "The hull is built from a list of measured and predicted phases of these elements, in the same method. Most of those were relaxed by a learned potential and then loosely by DFT, which in a few left the potential's cell as it was.", "In our tests the cohesive energies of 22 transition metals missed by 0.4 eV per atom on average, and a compound carries its elements' errors in proportion.", "The states at the Fermi level are averaged over about 0.1 eV.", "A label such as Ni1 counts that element's sites, in the structure's order.", "The formation energy is relative to bcc W and ferromagnetic fcc Ni."], "structure": {"origin_choice": 2, "cell": {"a": 4.205, "b": 4.987, "c": 4.414}, "sites": [["W", "2a", 0.25, 0.25, 0.1542], ["Ni", "2b", 0.25, 0.75, 0.1644], ["Ni", "4e", 0.25, 0.5021, 0.6591]], "relaxed_in": "r²SCAN", "before_relaxation": {"source": "a calculated one from the Alexandria database", "space_group": "Pmmn", "origin_choice": 2, "cell": {"a": 4.245, "b": 5.051, "c": 4.463}, "sites": [["W", "2a", 0.25, 0.25, 0.1545], ["Ni", "2b", 0.25, 0.75, 0.1642], ["Ni", "4e", 0.25, 0.5017, 0.6597]]}}, "values": {"formation_energy_eV_per_atom": -0.068, "energy_above_hull_meV_per_atom": 0, "cohesive_energy_eV_per_atom": 5.55, "band_gap_eV": 0.0, "states_at_fermi_level_per_eV_per_atom": 0.63, "unenhanced_sommerfeld_coefficient_mJ_per_K2_per_mol_of_atoms": 1.49, "density_g_per_cm3": 12.91, "volume_Å3_per_atom": 11.57, "magnetic_order": "none", "formation_energy_with_spin_orbit_eV_per_atom": -0.062, "band_gap_with_spin_orbit_eV": 0.0, "states_at_fermi_level_with_spin_orbit_per_eV_per_atom": 0.64, "dimensions_of_bonding": 3, "is_polar": false, "nearest_neighbours_Å": {"Ni–Ni": 2.47, "W–Ni": 2.49}, "neighbours": {"W": "12 Ni at 2.49 to 2.57 Å [anticuboctahedron]", "Ni1": "4 W (2 at 2.49 and 2 at 2.53 Å) and 8 Ni (2 at 2.51, 2 at 2.55 and 4 at 2.57 Å) [anticuboctahedron]", "Ni2": "8 Ni at 2.47 to 2.57 Å and 4 W (1 at 2.52, 1 at 2.56 and 2 at 2.57 Å) [anticuboctahedron]"}, "shortest_distances_of_other_pairs_Å": {"W–W": 3.53}, "lowest_mixture_of_other_formulas": [{"formula": "WNi4", "space_group": "I4/m", "share_of_atoms": 0.938, "formation_energy_eV_per_atom": -0.061, "structure_is_from": "the Materials Project"}, {"formula": "W", "share_of_atoms": 0.062}], "energy_above_that_mixture_meV_per_atom": -10}, "notes_on_the_results": {"notes": ["Learned potentials relaxed some other structures of this formula and put them higher, and DFT didn't calculate them, so one may still be lower. The nearest are in space groups I4/mmm and P6_3/mmc, and are estimated to lie about 35 and 80 meV per atom higher.", "The relaxed crystal is itself among the listed phases, one built by analogy with a form of MoNi₃.", "No lower state came from starting with parallel or opposed spins."]}, "run_times": {"relaxation_and_ground_state": ["The learned potential PET-OMat, first guess at the structure, which DFT may not use (8 atoms): 7 s on 4 vCPUs (AMD EPYC).", "r²SCAN single point, 9 runs (8 atoms): from 8 s (336 k-points, light settings) to 27 s (336 k-points, spin-polarised, light settings) on 4 vCPUs, summing to 2.4 min.", "r²SCAN single point, 2 runs (16 atoms, 168 k-points, spin-polarised, light settings): 8 to 29 s each on 16 vCPUs.", "r²SCAN relaxation (8 atoms, 420 k-points, 6 steps): 14 s on 4 vCPUs (AMD EPYC 9R45).", "r²SCAN single point with band energies (8 atoms, 490 k-points, bands at 390 k-points): 5 s on 16 vCPUs (AMD EPYC).", "r²SCAN single point with density of states (8 atoms, 216 k-points, 1,728-point k-mesh for the density of states): 13 s on 4 vCPUs (AMD EPYC 9R45).", "r²SCAN+SOC single point with density of states (8 atoms, 216 k-points, 1,728-point k-mesh for the density of states): 41 s on 4 vCPUs (AMD EPYC 9R45).", "Together these used 26 vCPU-minutes."]}}